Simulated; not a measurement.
{"formula": "Mg5SeS4", "space_group": "I4/mmm", "property": "elastic stiffness", "method": {"name": "r²SCAN, from the stresses under strains of about 1% with the atoms relaxed, at 0 K", "program": "dft", "known_error": "In our tests of r²SCAN on semiconductors and insulators without moments, the bulk modulus was typically 6% from the measured one (167 crystals), and the shear modulus 4%, mostly too high (57)."}, "notes": ["The constants are the independent ones, in Voigt's notation, with x along a and y in the plane of a and b.", "The first three moduli are a polycrystal's, as Hill's means of Reuss's and Voigt's bounds, and they give the sound speeds and the Debye temperature. The hydrostatic bulk modulus is a single crystal's, in the limit of zero pressure. The minimum conductivity is Cahill's estimate of what vibrations alone would carry in the same solid fully disordered, at high temperature, and isn't the crystal's.", "An elastically stable crystal can still have unstable vibrations.", "The remaining notes are on the crystal's structure and ground state.", "The gap in r²SCAN is typically 20 to 30% too narrow, by our tests."], "structure": {"cell": {"a": 3.722, "c": 26.274}, "sites": [["Mg", "2a", 0, 0, 0], ["Mg", "4e", 0, 0, 0.2003], ["Mg", "4e", 0, 0, 0.3964], ["Se", "2b", 0, 0, 0.5], ["S", "4e", 0, 0, 0.1018], ["S", "4e", 0, 0, 0.2989]], "relaxed_in": "r²SCAN", "starting_structure": "a calculated one from the Alexandria database"}, "values": {"bulk_modulus_GPa": 76.3, "shear_modulus_GPa": 54.7, "young_modulus_GPa": 132, "poisson_ratio": 0.21, "elastically_stable": true, "elastic_constants_GPa": {"C11": 151, "C12": 35.8, "C13": 42.3, "C33": 145, "C44": 57.2, "C66": 50.9}, "density_g_per_cm3": 3.0, "hydrostatic_bulk_modulus_GPa": 76.3, "bulk_modulus_bounds_GPa": [76.3, 76.3], "shear_modulus_bounds_GPa": [54.6, 54.8], "universal_anisotropy_index": 0.01, "bulk_over_shear_modulus": 1.39, "young_moduli_along_x_y_z_GPa": [134, 134, 125], "linear_compressibilities_along_x_y_z_per_TPa": [4.37, 4.37, 4.36], "longitudinal_sound_speed_km_per_s": 7.05, "transverse_sound_speed_km_per_s": 4.27, "mean_sound_speed_km_per_s": 4.72, "debye_temperature_K": 534, "minimum_lattice_thermal_conductivity_W_per_m_K": 1.3}, "ground_state": {"method": "r²SCAN", "program": "dft", "energy_above_hull_meV_per_atom": 13, "magnetic_order": "none"}, "run_times": {"this_property": ["r²SCAN relaxation in a fixed cell for the elastic constants, 2 runs (10 atoms, 128 k-points, 3 steps): 8 s each on 16 vCPUs (AMD EPYC).", "r²SCAN relaxation in a fixed cell for the elastic constants, 2 runs (10 atoms, 128 k-points, 3 steps): 18 to 19 s each on 4 vCPUs (AMD EPYC).", "Together these used 6.7 vCPU-minutes."]}}